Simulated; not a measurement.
{"formula": "Tl2Sn3Te4", "space_group": "C2/m", "property": "plasma frequency and Fermi velocity", "method": {"name": "r²SCAN+rVV10", "program": "The DFT code and BoltzTraP2 26.3.1", "known_error": "In our tests on 28 metals, its plasma frequencies missed the measured ones by 13% in the median and were mostly too high, most of all in the magnets Fe and FeSn, at 1.7 and 2.6 times the measured."}, "caution": "Some of these results are doubtful; see the notes after them.", "structure": {"cell": {"a": 14.443, "b": 4.523, "c": 10.586, "beta": 117.08}, "sites": [["Tl", "4i", 0.4158, 0, 0.5799], ["Sn", "2a", 0, 0, 0], ["Sn", "4i", 0.2121, 0, 0.7939], ["Te", "4i", 0.1834, 0, 0.3027], ["Te", "4i", 0.3842, 0, 0.0806]], "relaxed_in": "r²SCAN+rVV10", "starting_structure": "a calculated one from the Alexandria database"}, "values": {"plasma_frequency_eV": null, "rms_fermi_velocity_1e5_m_per_s": null, "resistivity_times_mean_free_path_1e-16_ohm_m2": null}, "ground_state": {"method": "r²SCAN+rVV10", "program": "dft", "energy_above_hull_meV_per_atom": 42, "magnetic_order": "none"}, "notes_on_the_results": {"notes": ["BoltzTraP2 interpolated the bands from 1320 irreducible k-points. The sums over the Fermi surface are at 300 K, without spin–orbit coupling. The plasma frequency is Drude's, unscreened. All electrons are taken to have one mean free path λ, which isn't calculated. Correlations that make electrons heavier are left out. The figures below failed a check, so they are only a guide, and aren't given as values.", "The plasma frequency is 0.38 eV at 15° from [101], 0.23 at 5° from [10−1] and 0.21 along b, with a root mean square of 0.28. The root-mean-square velocity is 2.71 × 10⁵ m/s. On their own k-mesh, these sums have 0.014 states per eV and atom at the Fermi level.", "The resistivity times λ is 1100 × 10⁻¹⁶ Ω m² at 14° from [101], 2400 at 6° from [10−1] and 3100 along b, with a harmonic mean of 1800. A product of over 999 isn't given as a value, since it is only rough, and the k-mesh's noise can make it far too low.", "With under 0.02 states per eV and atom at the Fermi level the sums are unsure, since the k-meshes may miss or misjudge such small pockets of carriers.", "The remaining notes are on the crystal's structure and ground state.", "The ground state's bands, in r²SCAN+rVV10, touch or overlap only slightly, and that functional can close a real gap."]}, "run_times": {"this_property": ["r²SCAN+rVV10 single point with band energies, 7 runs (9 atoms, 144 k-points): from 15 s (bands at 72 k-points) to 50 s (bands at 1,320 k-points) on 16 vCPUs (Intel Xeon), summing to 3.3 min.", "BoltzTraP2, band interpolation and Boltzmann transport, 4 runs (9 atoms, 2 bands): from 2 s (72 irreducible k-points) to 6 s (1,320 irreducible k-points) on 4 vCPUs (Intel Xeon), summing to 12 s.", "Together these used 54 vCPU-minutes."]}}